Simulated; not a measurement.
{"formula": "TaNi3Al2", "space_group": "P4/mmm", "property": "relaxed structure and formation energy", "method": {"name": "r²SCAN", "program": "dft", "known_error": "On alloys and other crystals with few anions or none in our tests, it missed measured formation enthalpies by 0.05 eV per atom and volumes by 1.5% on average. Its competing phases and elements may have used any of our builds. Put on one zero, their energies agreed within 0.13 meV per atom in nine of ten, but about one magnetic run in fifty ended in another state."}, "notes": ["A learned potential took the relaxation's first steps, and DFT finished it. No distortion of lower symmetry was looked for, except any that an order of spins or orbitals brings, so the crystal may be unstable against one.", "The values with spin–orbit coupling rest on a further run, with no atom moved. All the others leave it out.", "The hull is built from a list of measured and predicted phases of these elements, in the same method. Most of those were relaxed by a learned potential and then loosely by DFT, which in a few left the potential's cell as it was.", "In our tests the cohesive energies of 22 transition metals missed by 0.4 eV per atom on average, and a compound carries its elements' errors in proportion.", "The states at the Fermi level are averaged over about 0.1 eV.", "A label such as Ni1 counts that element's sites, in the structure's order.", "The formation energy is relative to bcc Ta, ferromagnetic fcc Ni and fcc Al.", "Our list of phases has no other structure of this formula, so none was compared."], "values": {"formation_energy_eV_per_atom": -0.513, "energy_above_hull_meV_per_atom": 37, "cohesive_energy_eV_per_atom": 5.36, "band_gap_eV": 0.0, "states_at_fermi_level_per_eV_per_atom": 0.64, "unenhanced_sommerfeld_coefficient_mJ_per_K2_per_mol_of_atoms": 1.51, "density_g_per_cm3": 9.12, "volume_Å3_per_atom": 12.47, "magnetic_order": "none", "formation_energy_with_spin_orbit_eV_per_atom": -0.513, "band_gap_with_spin_orbit_eV": 0.0, "states_at_fermi_level_with_spin_orbit_per_eV_per_atom": 0.65, "dimensions_of_bonding": 3, "is_polar": false, "nearest_neighbours_Å": {"Ni–Al": 2.44, "Ta–Ni": 2.7}, "neighbours": {"Ta": "8 Ni at 2.70 Å, 4 Ta at 2.83 Å and 2 Al at 3.21 Å", "Ni1": "8 Al at 2.47 Å and 6 Ni (4 at 2.83 and 2 at 2.85 Å)", "Ni2": "4 Al at 2.44 Å, 4 Ta at 2.70 Å and 5 Ni (4 at 2.83 and 1 at 2.85 Å)", "Al": "8 Ni (4 at 2.44 and 4 at 2.47 Å), 5 Al (4 at 2.83 and 1 at 2.91 Å) and 1 Ta at 3.21 Å"}, "lowest_mixture_of_other_formulas": [{"formula": "Ni2TaAl", "space_group": "P6_3/mmc", "share_of_atoms": 0.667, "formation_energy_eV_per_atom": -0.488, "structure_is_from": "Alexandria"}, {"formula": "NiAl", "space_group": "Pm-3m", "share_of_atoms": 0.333, "formation_energy_eV_per_atom": -0.676, "structure_is_from": "the Materials Project"}], "energy_above_that_mixture_meV_per_atom": 37}, "structure": {"cell": {"a": 2.833, "c": 9.325}, "sites": [["Ta", "1a", 0, 0, 0], ["Ni", "1d", 0.5, 0.5, 0.5], ["Ni", "2h", 0.5, 0.5, 0.1944], ["Al", "2g", 0, 0, 0.3442]], "relaxed_in": "r²SCAN", "before_relaxation": {"source": "a calculated one from the Alexandria database", "space_group": "P4/mmm", "cell": {"a": 2.859, "c": 9.423}, "sites": [["Ta", "1a", 0, 0, 0], ["Ni", "1d", 0.5, 0.5, 0.5], ["Ni", "2h", 0.5, 0.5, 0.1947], ["Al", "2g", 0, 0, 0.344]]}}, "notes_on_the_results": {"notes": ["The relaxed crystal is itself among the listed phases, one from Alexandria.", "No lower state came from starting with parallel or opposed spins. The first, coarse run had moments, which died in the relaxation."]}, "run_times": {"relaxation_and_ground_state": ["The learned potential PET-OMat, first guess at the structure, which DFT may not use (6 atoms): 14 s on 4 vCPUs (AMD EPYC).", "r²SCAN single point, 14 runs: from 7 s (6 atoms, 432 k-points, light settings) to 31 s (12 atoms, 256 k-points, spin-polarised, light settings) on 4 vCPUs (Intel Xeon), summing to 3.2 min.", "r²SCAN relaxation, 2 runs (6 atoms, 484 k-points, spin-polarised, 7 steps): 33 to 40 s each on 4 vCPUs (Intel Xeon).", "r²SCAN relaxation (6 atoms, 1,152 k-points, 4 steps): 11 s on 16 vCPUs (Intel Xeon).", "r²SCAN single point with band energies (6 atoms, 588 k-points, bands at 256 k-points): 13 s on 4 vCPUs (Intel Xeon).", "r²SCAN single point with density of states (6 atoms, 288 k-points, 2,304-point k-mesh for the density of states): 15 s on 4 vCPUs (Intel Xeon).", "r²SCAN+SOC single point with density of states (6 atoms, 288 k-points, 2,304-point k-mesh for the density of states): 11 s on 16 vCPUs (Intel Xeon).", "Together these used 26 vCPU-minutes."]}}